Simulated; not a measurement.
{"formula": "LaYRh4Si4", "space_group": "P4/mmm", "property": "relaxed structure and formation energy", "method": {"name": "r²SCAN", "program": "dft", "known_error": "On alloys and other crystals with few anions or none in our tests, it missed measured formation enthalpies by 0.05 eV per atom and volumes by 1.5% on average. Its competing phases and elements may have used one too. Put on one zero, their energies agreed within 0.13 meV per atom in nine of ten, but about one magnetic run in fifty ended in another state."}, "notes": ["A learned potential took the relaxation's first steps, and DFT finished it. No distortion of lower symmetry was looked for, except any that an order of spins or orbitals brings, so the crystal may be unstable against one.", "The hull is built from a list of measured and predicted phases of these elements, in the same method. Most of those were relaxed by a learned potential and then loosely by DFT, which in a few left the potential's cell as it was.", "In our tests the cohesive energies of 22 transition metals missed by 0.4 eV per atom on average, and a compound carries its elements' errors in proportion.", "The states at the Fermi level are averaged over about 0.1 eV.", "A label such as Si1 counts that element's sites, in the structure's order.", "Our list of phases has no other structure of this formula, so none was compared."], "values": {"formation_energy_eV_per_atom": -1.161, "energy_above_hull_meV_per_atom": 1, "cohesive_energy_eV_per_atom": 6.01, "band_gap_eV": 0.0, "states_at_fermi_level_per_eV_per_atom": 0.46, "unenhanced_sommerfeld_coefficient_mJ_per_K2_per_mol_of_atoms": 1.08, "density_g_per_cm3": 7.37, "volume_Å3_per_atom": 16.95, "magnetic_order": "none", "dimensions_of_bonding": 3, "is_polar": false, "nearest_neighbours_Å": {"Rh–Si": 2.39, "Y–Si": 3.13, "La–Si": 3.2}, "neighbours": {"La": "8 Si at 3.20 Å and 8 Rh at 3.32 Å", "Y": "8 Si at 3.13 Å and 8 Rh at 3.21 Å [2 more Si at 3.72 Å]", "Rh": "4 Si (2 at 2.39 and 2 at 2.40 Å), 4 Rh at 2.88 Å, 2 Y at 3.21 Å and 2 La at 3.32 Å", "Si1": "4 Rh at 2.40 Å, 1 Si at 2.43 Å and 4 Y at 3.13 Å", "Si2": "4 Rh at 2.39 Å, 1 Si at 2.75 Å and 4 La at 3.20 Å"}, "lowest_mixture_of_other_formulas": [{"formula": "LaRh2Si2", "space_group": "I4/mmm", "share_of_atoms": 0.5, "formation_energy_eV_per_atom": -1.129, "structure_is_from": "the Materials Project"}, {"formula": "YRh2Si2", "space_group": "I4/mmm", "share_of_atoms": 0.5, "formation_energy_eV_per_atom": -1.194, "structure_is_from": "the Materials Project"}], "energy_above_that_mixture_meV_per_atom": 1}, "structure": {"cell": {"a": 4.078, "c": 10.19}, "sites": [["La", "1a", 0, 0, 0], ["Y", "1d", 0.5, 0.5, 0.5], ["Rh", "4i", 0, 0.5, 0.2568], ["Si", "2g", 0, 0, 0.3809], ["Si", "2h", 0.5, 0.5, 0.135]], "relaxed_in": "r²SCAN", "before_relaxation": {"source": "a guess, made by putting other elements into another crystal's structure, and relaxing or resizing it with learned potentials", "space_group": "P4/mmm", "cell": {"a": 4.085, "c": 10.162}, "sites": [["La", "1a", 0, 0, 0], ["Y", "1d", 0.5, 0.5, 0.5], ["Rh", "4i", 0, 0.5, 0.2572], ["Si", "2g", 0, 0, 0.3792], ["Si", "2h", 0.5, 0.5, 0.1342]]}}, "notes_on_the_results": {"notes": ["The formation energy is relative to double hcp La, hcp Y (ferromagnetic in r²SCAN, unlike the real metal; the moments lower it by about 40 meV per atom), fcc Rh and diamond Si.", "The relaxed crystal is itself among the listed phases, one built by analogy with a form of LaYMn₄Si₄.", "No lower state came from starting with parallel spins."]}, "run_times": {"relaxation_and_ground_state": ["The learned potential PET-MAD, first guess at the structure, which DFT may not use (10 atoms): 10 s on 4 vCPUs (Intel Xeon).", "r²SCAN single point, 5 runs (10 atoms): from 7 s (196 k-points, light settings) to 18 s (576 k-points) on 4 vCPUs (AMD EPYC), summing to 65 s.", "r²SCAN relaxation (10 atoms, 256 k-points, 6 steps): 11 s on 16 vCPUs (AMD EPYC).", "r²SCAN single point with band energies (10 atoms, 256 k-points, bands at 148 k-points): 13 s on 16 vCPUs (AMD EPYC).", "Together these used 11 vCPU-minutes."]}}